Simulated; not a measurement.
{"formula": "LiH2AsO4", "space_group": "Pna2_1", "property": "Seebeck coefficient against doping and temperature", "of": {"carriers": "electrons"}, "method": {"name": "Boltzmann equation at a constant relaxation time, on r²SCAN's bands with spin–orbit coupling", "program": "The DFT code and BoltzTraP2 26.3.1", "known_error": "In our only tests with gaps over 1 eV in r²SCAN, on three oxides and TiCoSb, whose gaps reach 2.2 eV, it fell short of all 14 measured coefficients, typically by a third."}, "notes": ["BoltzTraP2 interpolated the bands from 56 k-points that symmetry leaves distinct, and misses further points near the edges by about 1 meV.", "Each mass is that of one parabolic band with as many electrons and the same conductivity or Seebeck coefficient.", "The values without an axis are for grains of all orientations side by side.", "While one sign of carrier conducts, the coefficient depends on how the relaxation time changes with energy, and not on its length. The second set of values has scattering in proportion to the density of states, which in doped crystals missed measurements by more, nearly always falling short, and sometimes had the wrong sign.", "The highest power factor is sought among the dopings of 10¹⁷ to 10²¹ per cm³ that give the coefficient the carriers' own sign, and leave the Fermi level within 0.5 eV of the gap.", "Doping only moves the Fermi level in the static crystal's bands, which is crude at 10²¹ per cm³. Phonon drag and polarons are left out, and whether the crystal can be so doped or so heated isn't calculated.", "The remaining notes are on the crystal's structure and ground state.", "The gap in r²SCAN is typically 20 to 30% too narrow, by our tests."], "caution": "Some of these results are doubtful; see the notes after them.", "structure": {"cell": {"a": 6.401, "b": 7.711, "c": 7.308}, "sites": [["Li", "4a", 0.0182, 0.2148, 0], ["H", "4a", 0.016, 0.8786, 0.0574], ["H", "4a", 0.0168, 0.3633, 0.3276], ["As", "4a", 0.1976, 0.5799, 0.1739], ["O", "4a", 0.0596, 0.0114, 0.5971], ["O", "4a", 0.0785, 0.3808, 0.2001], ["O", "4a", 0.0778, 0.691, 0.0097], ["O", "4a", 0.2191, 0.6864, 0.3694]], "relaxed_in": "r²SCAN", "starting_structure": "a measured one from the Crystallography Open Database"}, "values": {"net_doping_per_cm3": [1e+18, 1e+19, 1e+20, 1e+21], "seebeck_coefficient_microvolt_per_K": {"300 K": [-425, -232, -79, null], "600 K": [-515, -318, -140, null], "900 K": [-569, -372, -185, null]}, "seebeck_coefficient_with_scattering_by_density_of_states_microvolt_per_K": {"300 K": [-376, -188, -51, null], "600 K": [-465, -270, -100, null], "900 K": [-517, -320, -138, null]}, "seebeck_coefficient_by_axis_microvolt_per_K": {"a": {"300 K": [-424, -232, -80, null], "600 K": [-515, -319, -141, null], "900 K": [-569, -372, -186, null]}, "b": {"300 K": [-426, -233, -79, null], "600 K": [-515, -319, -139, null], "900 K": [-568, -371, -184, null]}, "c": {"300 K": [-425, -233, -78, null], "600 K": [-514, -318, -140, null], "900 K": [-569, -372, -185, null]}}, "conductivity_over_relaxation_time_1e18_per_ohm_m_s": {"300 K": [0.047, 0.47, 4.5, null], "600 K": [0.046, 0.46, 4.4, null], "900 K": [0.044, 0.44, 4.3, null]}, "conductivity_over_relaxation_time_by_axis_1e18_per_ohm_m_s": {"a": {"300 K": [0.045, 0.44, 4.3, null], "600 K": [0.043, 0.43, 4.2, null], "900 K": [0.042, 0.42, 4.1, null]}, "b": {"300 K": [0.047, 0.47, 4.6, null], "600 K": [0.046, 0.46, 4.5, null], "900 K": [0.045, 0.44, 4.3, null]}, "c": {"300 K": [0.049, 0.49, 4.7, null], "600 K": [0.048, 0.48, 4.6, null], "900 K": [0.046, 0.46, 4.5, null]}}, "fermi_level_above_the_conduction_band_bottom_eV": {"300 K": [-0.06, 0.0, 0.13, null], "600 K": [-0.18, -0.06, 0.11, null], "900 K": [-0.32, -0.14, 0.08, null]}, "conductivity_mass_in_electron_masses": {"300 K": [0.6, 0.6, 0.62, null], "600 K": [0.62, 0.62, 0.64, null], "900 K": [0.64, 0.64, 0.66, null]}, "seebeck_mass_in_electron_masses": {"300 K": [0.59, 0.59, 0.59, null], "600 K": [0.59, 0.59, 0.6, null], "900 K": [0.6, 0.6, 0.61, null]}, "highest_power_factor_over_relaxation_time_1e10_W_per_m_K2_s": {"300 K": 3.2, "600 K": 8.7, "900 K": 16}, "doping_at_that_power_factor_per_cm3": {"300 K": 4e+19, "600 K": 1e+20, "900 K": 2e+20}, "seebeck_coefficient_at_that_power_factor_microvolt_per_K": {"300 K": -131, "600 K": -135, "900 K": -132}, "gap_of_these_bands_eV": 5.02}, "ground_state": {"method": "r²SCAN", "program": "dft", "energy_above_hull_meV_per_atom": 5, "magnetic_order": "none"}, "notes_on_the_results": {"notes": ["The bands have a gap of 5.02 eV, against a gap of 5.02 eV without spin–orbit coupling.", "Within 0.3 eV of their bottom, the conduction bands have minima at Γ (one valley).", "A null Seebeck coefficient at one doping is where the Fermi level would lie over 0.5 eV beyond the gap, which wasn't calculated."]}, "run_times": {"this_property": ["r²SCAN+SOC single point with band energies, 2 runs (32 atoms, 36 k-points): 40 s (bands at 30 k-points) and 61 s (bands at 50 k-points) on 16 vCPUs (AMD EPYC).", "BoltzTraP2, band interpolation and Boltzmann transport (32 atoms, 38 bands, 56 irreducible k-points): 6 s on 4 vCPUs (Intel Xeon).", "BoltzTraP2, band interpolation and search for valleys (32 atoms, 38 bands, 56 irreducible k-points): 3 s on 4 vCPUs (AMD EPYC).", "Together these used 28 vCPU-minutes."]}}